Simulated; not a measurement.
{"formula": "C2H9BKN", "space_group": "P2_1/c", "property": "point defect", "of": {"defect": "Si on N's site"}, "method": {"name": "HSE06 supercell at one k-point, with the atoms held where r²SCAN+rVV10 left them after a search in PBEsol, and corrected for its size", "program": "VASP 6.6.1, with our DFT code for the band gap and the permittivities, and pydefect 0.10.1 for the correction"}, "notes": ["Charges from +1 to −1 were calculated, in a supercell of 112 atoms whose images lie 10.7 Å apart. There, at one mean-value k-point, away from Γ, VASP relaxed eight defect structures with PBEsol, and then, with r²SCAN+rVV10, the best at each charge that the defect held. A relaxation stops, often at its first step in the second functional, once it is predicted to gain under 4 meV more in the first or 8 meV in the second, and that gain is counted. One that runs out of steps may have up to 50 meV left. The size correction (after Kumagai and Oba) uses a static permittivity of 3.4 to 3.7 by axis.", "Only the nearest neighbours are listed, so longer bonds may be left out.", "The remaining notes are on the crystal's structure and ground state.", "The gap in r²SCAN+rVV10 is typically 20 to 30% too narrow, by our tests."], "caution": "Some of these results are doubtful; see the notes after them.", "structure": {"cell": {"a": 10.645, "b": 5.347, "c": 9.373, "beta": 95.32}, "sites": [["K", "4e", 0.1387, 0.0264, 0.1841], ["B", "4e", 0.1524, 0.4984, 0.3454], ["C", "4e", 0.3493, 0.1884, 0.9624], ["C", "4e", 0.3632, 0.5868, 0.2664], ["N", "4e", 0.2856, 0.0976, 0.8294], ["H", "4e", 0.092, 0.1617, 0.905], ["H", "4e", 0.0971, 0.5396, 0.2257], ["H", "4e", 0.1509, 0.6958, 0.4172], ["H", "4e", 0.2925, 0.1671, 0.5081], ["H", "4e", 0.3201, 0.6427, 0.1606], ["H", "4e", 0.3679, 0.039, 0.0438], ["H", "4e", 0.377, 0.7578, 0.3333], ["H", "4e", 0.4413, 0.2296, 0.4459], ["H", "4e", 0.4572, 0.5125, 0.2519]], "relaxed_in": "r²SCAN+rVV10", "starting_structure": "a measured one from the Crystallography Open Database"}, "values": {"host_band_gap_eV": 5.02, "stable_charges": [1, 0, -1], "transition_levels": [{"charges": "+1/0", "above_valence_band_eV": 1.15, "below_conduction_band_eV": 3.87}, {"charges": "0/-1", "above_valence_band_eV": 3.67, "below_conduction_band_eV": 1.35}]}, "ground_state": {"method": "r²SCAN+rVV10", "program": "our DFT code", "energy_above_hull_meV_per_atom": 138, "magnetic_order": "none"}, "notes_on_the_results": {"notes": ["VASP then ran HSE06 on three of the defect's structures and on the perfect cell, with the atoms held. Those are the states that were stable in r²SCAN or might become so, and the hybrid hasn't tested any other charge. The valence-band top is the perfect cell's highest level, moved by r²SCAN's step from its k-point to the true top, and the gap of 5.0 eV is HSE06's by our DFT code.", "As the Fermi level rises through the gap, the defect's charge goes from +1 to 0, then −1. (+1/0) lies 1.15 eV above the valence-band top and 3.87 eV below the conduction-band bottom. (0/−1) lies 3.67 eV above the valence-band top and 1.35 eV below the conduction-band bottom.", "Counting from the valence-band top, the study from r²SCAN+rVV10's energies, in the same gap, has (+1/0) at 1.03 eV; (0/−1) at 3.64 eV.", "At a charge of −1, it has 2 C at 1.93 Å and 1 B at 2.05 Å, where N had 2 C at 1.45 Å and 1 B at 1.53 Å, and lies 0.4 Å off the site, and 4 H atoms have moved 0.6 to 0.8 Å away from the defect's site. At a charge of 0, with one unpaired electron and 67% of the atoms' spin on one Si, it has 2 C at 1.89 Å and 1 B at 1.99 Å, where N had 2 C at 1.45 Å and 1 B at 1.53 Å, and lies 0.3 Å off the site, and 5 H atoms have moved 0.6 to 0.8 Å away from the defect's site. At a charge of +1, it has 2 C at 1.84 Å, 1 H at 1.88 Å and 1 B at 1.89 Å, where N had 2 C at 1.45 Å and 1 B at 1.53 Å, and lies 0.4 Å off the site, and 6 H atoms have moved 0.6 to 0.7 Å away from the defect's site.", "At a charge of +1 at least one starting structure didn't settle, or rearranged the whole cell, and is left out.", "HSE06 often makes so wide a gap too narrow, by a few tenths of an eV or, in the widest, by over 2 eV, so levels may lie further from one edge or both than is given, and one just inside the true gap may be missed.", "The remaining notes are on the crystal's structure and ground state.", "Its volume ends 7% smaller than in the measured structure from which it began. The calculation leaves out thermal and zero-point expansion."], "on_the_method": {"known_error": "Only two deep acceptors' levels were checked, which were 0.06 and 0.13 eV deeper than measured."}}, "run_times": {"this_property": ["Our DFT code, r²SCAN single point, 2 runs (56 atoms): 7 s (24 k-points) and 13 s (80 k-points) on 16 vCPUs (AMD EPYC).", "Our DFT code, r²SCAN single point with band energies, 2 runs (56 atoms, 24 k-points): 8 s (bands at 10 k-points) and 13 s (bands at 55 k-points) on 16 vCPUs (AMD EPYC).", "Our DFT code, HSE06 single point (56 atoms, 12 k-points): 68 s on 16 vCPUs (AMD EPYC).", "Our DFT code, r²SCAN single point with band energies (56 atoms, 48 k-points, bands at 4 k-points): 26 s on 16 vCPUs (Intel Xeon).", "Our DFT code, r²SCAN DFPT Γ-point phonons, permittivity and Born charges with their ground state (56 atoms, 24 k-points, further k-points of its own for the field's response): 1.8 min on 16 vCPUs (Intel Xeon).", "pydefect, finite-size charge corrections, 10 runs: 2 to 3 s each on 4 vCPUs, summing to 22 s.", "Its runs, timed or not, include those on the perfect crystal, and the semilocal search for the defect's structures."]}}